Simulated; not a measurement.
{"series": "Ions by the loss of H from ZrH2Clₙ, in the gas", "what_changes": "the number of Cl ligands, n", "about": "These values are gathered from the members' own records, and the series may have further members that aren't given here. A pair of members is compared in the methods that have both. The methods disagree on it if two put it in opposite orders, each by more than any stated margin, and it's otherwise too close to tell if one is within that margin. Signs are counted likewise. A percentage is null where the mean size is within the margin. Agreement between methods doesn't show that they're right.", "quantities": [{"quantity": "the threshold at 0 K of dissociative attachment, with the electron on what is lost, in eV", "methods_and_checks": ["A threshold is the least energy that an electron has to bring for the parts at rest, with no barrier or resonance calculated, and a negative one means that the step gives out energy. Single points in PySCF, in a triple-zeta basis with diffuse functions (quadruple zeta for CCSD(T)), on ωB97X-D3(BJ) structures, with a shared spin–orbit shift and, unless the value is vertical, zero-point energy. A member may never have been made. Each ion has the lowest form that any start reached. Other isomers weren't searched for, and may lie lower. Thresholds of attachment aren't checked against measurements."], "members": [{"member": "e⁻ + ZrH2 → ZrH + H⁻", "note": "The doublet of ZrH lies too close to its quartet to be sure of its spin.", "ωB97M-V": 2.29, "PBE0-D3(BJ)": 2.28, "r²SCAN-D4": 2.19, "B2GP-PLYP-D3(BJ)": 2.48, "CCSD(T)": 2.35}, {"member": "e⁻ + ZrH2Cl → ZrHCl + H⁻", "note": "ZrH2Cl keeps 1 imaginary mode, of up to 67i cm⁻¹, which pushing the atoms that way didn't remove.", "ωB97M-V": 2.38, "PBE0-D3(BJ)": 2.38, "r²SCAN-D4": 2.32, "B2GP-PLYP-D3(BJ)": 2.56, "CCSD(T)": 2.45}, {"member": "e⁻ + ZrH2Cl2 → ZrHCl2 + H⁻", "ωB97M-V": 2.22, "PBE0-D3(BJ)": 2.29, "r²SCAN-D4": 2.25, "B2GP-PLYP-D3(BJ)": 2.41, "CCSD(T)": 2.28}], "agreement": {"margin": 0.05, "all methods": {"on_each_member's_sign": {"agree": 3, "disagree": 0}, "on_each_pair's_order": {"agree": 2, "disagree": 1}}, "PBE0-D3(BJ) against ωB97M-V": {"on_each_member's_sign": {"agree": 3, "disagree": 0}, "on_each_pair's_order": {"agree": 2, "disagree": 0, "too_close_to_tell": 1}, "mean_difference": 0.02, "mean_absolute_difference_as_percent_of_the_mean_size": 1.2, "mean_absolute_difference_in_changes_between_members_as_percent_of_their_mean_size": 50.0}, "r²SCAN-D4 against ωB97M-V": {"on_each_member's_sign": {"agree": 3, "disagree": 0}, "on_each_pair's_order": {"agree": 2, "disagree": 1}, "mean_difference": -0.0433, "mean_absolute_difference_as_percent_of_the_mean_size": 2.8, "mean_absolute_difference_in_changes_between_members_as_percent_of_their_mean_size": 81.3}, "B2GP-PLYP-D3(BJ) against ωB97M-V": {"on_each_member's_sign": {"agree": 3, "disagree": 0}, "on_each_pair's_order": {"agree": 3, "disagree": 0}, "mean_difference": 0.187, "mean_absolute_difference_as_percent_of_the_mean_size": 8.1, "mean_absolute_difference_in_changes_between_members_as_percent_of_their_mean_size": 6.2}, "CCSD(T) against ωB97M-V": {"on_each_member's_sign": {"agree": 3, "disagree": 0}, "on_each_pair's_order": {"agree": 3, "disagree": 0}, "mean_difference": 0.0633, "mean_absolute_difference_as_percent_of_the_mean_size": 2.8, "mean_absolute_difference_in_changes_between_members_as_percent_of_their_mean_size": 6.3}}}, {"quantity": "the threshold at 0 K of dissociative ionisation, in eV", "methods_and_checks": ["A threshold is the least energy that an electron has to bring for the parts at rest, with no barrier or resonance calculated, and a negative one means that the step gives out energy. Single points in PySCF, in a triple-zeta basis with diffuse functions (quadruple zeta for CCSD(T)), on ωB97X-D3(BJ) structures, with a shared spin–orbit shift and, unless the value is vertical, zero-point energy. A member may never have been made. Each ion has the lowest form that any start reached. Other isomers weren't searched for, and may lie lower. The check that follows covers only the members that are marked as within it. On 16 measured thresholds of dissociative ionisation (of halomethanes, three hydrides and three carbonyls), ωB97M-V is off by a mean of 0.25 eV (2.1%), which passes the limit of 3% that was set beforehand, as do its trends."], "members": [{"member": "e⁻ + ZrH2 → ZrH⁺ + H + 2 e⁻", "ωB97M-V": 9.47, "PBE0-D3(BJ)": 9.52, "r²SCAN-D4": 9.67, "B2GP-PLYP-D3(BJ)": 9.5, "CCSD(T)": 9.63}, {"member": "e⁻ + ZrH2Cl → ZrHCl⁺ + H + 2 e⁻", "note": "ZrH2Cl keeps 1 imaginary mode, of up to 67i cm⁻¹, which pushing the atoms that way didn't remove.", "ωB97M-V": 10.15, "PBE0-D3(BJ)": 10.05, "r²SCAN-D4": 10.1, "B2GP-PLYP-D3(BJ)": 10.09, "CCSD(T)": 10.19}, {"member": "e⁻ + ZrH2Cl2 → ZrHCl2⁺ + H + 2 e⁻", "ωB97M-V": 10.65, "PBE0-D3(BJ)": 10.48, "r²SCAN-D4": 10.51, "B2GP-PLYP-D3(BJ)": 10.55, "CCSD(T)": 10.66}], "agreement": {"margin": 0.05, "all methods": {"on_each_member's_sign": {"agree": 3, "disagree": 0}, "on_each_pair's_order": {"agree": 3, "disagree": 0}}, "PBE0-D3(BJ) against ωB97M-V": {"on_each_member's_sign": {"agree": 3, "disagree": 0}, "on_each_pair's_order": {"agree": 3, "disagree": 0}, "mean_difference": -0.0733, "mean_absolute_difference_as_percent_of_the_mean_size": 1.1, "mean_absolute_difference_in_changes_between_members_as_percent_of_their_mean_size": 18.6}, "r²SCAN-D4 against ωB97M-V": {"on_each_member's_sign": {"agree": 3, "disagree": 0}, "on_each_pair's_order": {"agree": 3, "disagree": 0}, "mean_difference": 0.00333, "mean_absolute_difference_as_percent_of_the_mean_size": 1.3, "mean_absolute_difference_in_changes_between_members_as_percent_of_their_mean_size": 28.8}, "B2GP-PLYP-D3(BJ) against ωB97M-V": {"on_each_member's_sign": {"agree": 3, "disagree": 0}, "on_each_pair's_order": {"agree": 3, "disagree": 0}, "mean_difference": -0.0433, "mean_absolute_difference_as_percent_of_the_mean_size": 0.6, "mean_absolute_difference_in_changes_between_members_as_percent_of_their_mean_size": 11.0}, "CCSD(T) against ωB97M-V": {"on_each_member's_sign": {"agree": 3, "disagree": 0}, "on_each_pair's_order": {"agree": 3, "disagree": 0}, "mean_difference": 0.07, "mean_absolute_difference_as_percent_of_the_mean_size": 0.7, "mean_absolute_difference_in_changes_between_members_as_percent_of_their_mean_size": 12.7}}}, {"quantity": "the threshold at 0 K of dissociative attachment, with the electron on what remains, in eV", "methods_and_checks": ["A threshold is the least energy that an electron has to bring for the parts at rest, with no barrier or resonance calculated, and a negative one means that the step gives out energy. Single points in PySCF, in a triple-zeta basis with diffuse functions (quadruple zeta for CCSD(T)), on ωB97X-D3(BJ) structures, with a shared spin–orbit shift and, unless the value is vertical, zero-point energy. A member may never have been made. Each ion has the lowest form that any start reached. Other isomers weren't searched for, and may lie lower. Thresholds of attachment aren't checked against measurements."], "members": [{"member": "e⁻ + ZrH2 → ZrH⁻ + H", "note": "In the reference determinant of B2GP-PLYP-D3(BJ), ZrH⁻ is a mixture of spins (⟨S²⟩ is 2.27, against 2.00 for a pure triplet), which makes B2GP-PLYP-D3(BJ) less sure.", "ωB97M-V": 2.3, "PBE0-D3(BJ)": 2.25, "r²SCAN-D4": 2.26, "B2GP-PLYP-D3(BJ)": 2.3, "CCSD(T)": 2.13}, {"member": "e⁻ + ZrH2Cl → ZrHCl⁻ + H", "note": "ZrH2Cl keeps 1 imaginary mode, of up to 67i cm⁻¹, which pushing the atoms that way didn't remove.", "ωB97M-V": 2.02, "PBE0-D3(BJ)": 2.05, "r²SCAN-D4": 2.05, "B2GP-PLYP-D3(BJ)": 2.02, "CCSD(T)": 1.95}, {"member": "e⁻ + ZrH2Cl2 → ZrHCl2⁻ + H", "note": "The singlet of ZrHCl2⁻ lies too close to its triplet to be sure of its spin.", "ωB97M-V": 1.69, "PBE0-D3(BJ)": 1.54, "r²SCAN-D4": 1.59, "B2GP-PLYP-D3(BJ)": 1.7, "CCSD(T)": 1.73}], "agreement": {"margin": 0.05, "all methods": {"on_each_member's_sign": {"agree": 3, "disagree": 0}, "on_each_pair's_order": {"agree": 3, "disagree": 0}}, "PBE0-D3(BJ) against ωB97M-V": {"on_each_member's_sign": {"agree": 3, "disagree": 0}, "on_each_pair's_order": {"agree": 3, "disagree": 0}, "mean_difference": -0.0567, "mean_absolute_difference_as_percent_of_the_mean_size": 3.8, "mean_absolute_difference_in_changes_between_members_as_percent_of_their_mean_size": 29.5}, "r²SCAN-D4 against ωB97M-V": {"on_each_member's_sign": {"agree": 3, "disagree": 0}, "on_each_pair's_order": {"agree": 3, "disagree": 0}, "mean_difference": -0.0367, "mean_absolute_difference_as_percent_of_the_mean_size": 2.8, "mean_absolute_difference_in_changes_between_members_as_percent_of_their_mean_size": 21.3}, "B2GP-PLYP-D3(BJ) against ωB97M-V": {"on_each_member's_sign": {"agree": 3, "disagree": 0}, "on_each_pair's_order": {"agree": 3, "disagree": 0}, "mean_difference": 0.00333, "mean_absolute_difference_as_percent_of_the_mean_size": 0.2, "mean_absolute_difference_in_changes_between_members_as_percent_of_their_mean_size": 1.6}, "CCSD(T) against ωB97M-V": {"on_each_member's_sign": {"agree": 3, "disagree": 0}, "on_each_pair's_order": {"agree": 3, "disagree": 0}, "mean_difference": -0.0667, "mean_absolute_difference_as_percent_of_the_mean_size": 4.7, "mean_absolute_difference_in_changes_between_members_as_percent_of_their_mean_size": 34.4}}}]}